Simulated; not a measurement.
{"formula": "Cu2NiMn3(PO4)6", "space_group": "P1", "property": "orbital make-up of the electronic states", "method": {"name": "r²SCAN+U (U = 3 eV on Cu, 2.4 eV on Ni and 1.7 eV on Mn), with Löwdin's projections of the states", "program": "our DFT code", "known_error": "In our tests on eleven compounds of Cr to Ni, VASP's U, which acts on other orbitals than our DFT code's, gave the d states 1 to 9 points more of the valence edge, in one made the lowest empty state another band's, and moved the d states' centre up by up to 0.4 eV and the anion's p down by up to 0.6 in the five where those were compared, while another choice of orbitals often changes a share by 10 to 60% of itself."}, "notes": ["Our DFT code projects the states on free atoms' orbitals, made orthogonal by Löwdin's method, and our own script averages over energy, so counts and shares are approximate.", "A shell's centre is the mean energy of the middle 80% of its filled states, over all its element's atoms, and its marks are the means around their 10% and 90% points. Its count includes its share of the bonds, so a formally empty shell has one too.", "What a shell has below the lowest energy that is counted, as in the 2s bands of N, O and F, is left out, so its count can be short.", "Energies are from the valence-band top, and states are counted down to −12 eV. A shell may have gaps between its marks, so its centre is a mean and needn't be a level. Weight in a distant band can pull a mark far out, and the centre too.", "The U lowers the filled states of the shell that it acts on and raises the empty ones, so these figures depend on its size.", "The shares of the highest filled and the lowest empty state are means over any states that are degenerate with them. Those within 0.3 eV can differ, since a flatter band nearby can outweigh that state.", "The rest of the states lies in shells that aren't named, such as most elements' outer s, or in no orbital, as between the atoms. Most metals' empty p shells aren't projected on, so their neighbours' counts and shares take in part of that weight.", "The remaining notes are on the crystal's structure and ground state.", "In our tests on ten oxides and oxychlorides of divalent Cu, the gap in r²SCAN with a U missed measured ones by 0.4 eV on average, and was from 1.0 too narrow to 0.4 too wide.", "r²SCAN+U can choose the wrong magnetic order, or give one to a crystal that really has none.", "Where Cu is beyond divalent, the gap and the moments can be false: r²SCAN with a U gave both to LaCuO₃, whose films are paramagnetic metals (Wang et al., arXiv:2504.07369, 2025).", "With a U, an order of the d orbitals can distort a crystal far more than it really does."], "caution": "The crystal's structure or ground state is in some doubt; see the notes after the results.", "values": {"filled_shells": {"Cu 3d": {"electrons_per_atom": 9.1, "centre_eV": -4.04, "lower_mark_eV": -6.1, "upper_mark_eV": -2.1}, "Ni 3d": {"electrons_per_atom": 8.2, "centre_eV": -1.64, "lower_mark_eV": -4.8, "upper_mark_eV": -0.1}, "Mn 3d": {"electrons_per_atom": 4.8, "centre_eV": -4.81, "lower_mark_eV": -7.5, "upper_mark_eV": -1.8}, "P 3p": {"electrons_per_atom": 1.0, "centre_eV": -5.61, "lower_mark_eV": -7.5, "upper_mark_eV": -2.5}, "O 2p": {"electrons_per_atom": 5.0, "centre_eV": -3.48, "lower_mark_eV": -7.5, "upper_mark_eV": -0.8}}, "shares_within_0.3_eV_of_the_valence_band_top_percent": {"O 2p": 54, "Ni 3d": 40, "Mn 3d": 2, "P 3p": 1, "Cu 3d": 1, "the rest": 3}, "shares_within_0.3_eV_of_the_conduction_band_bottom_percent": {"Cu 3d": 33, "Mn 3d": 32, "O 2p": 25, "P 3p": 1, "the rest": 8}, "shares_of_the_highest_filled_state_percent": {"O 2p": 62, "Ni 3d": 31, "Mn 3d": 1, "P 3p": 1, "Cu 3d": 1, "the rest": 3}, "shares_of_the_lowest_empty_state_percent": {"Cu 3d": 61, "O 2p": 18, "Mn 3d": 13, "P 3p": 1, "the rest": 7}}, "structure": {"cell": {"a": 8.169, "b": 8.369, "c": 8.384, "alpha": 91.27, "beta": 119.14, "gamma": 119.14}, "sites": [["Cu", "1a", 0, 0, 0], ["Cu", "1a", 0.008, 0.5102, 0.5077], ["Ni", "1a", 0.2783, 0.1417, 0.8663], ["Mn", "1a", 0.2835, 0.6421, 0.3607], ["Mn", "1a", 0.7147, 0.3539, 0.6449], ["Mn", "1a", 0.7148, 0.8542, 0.1423], ["P", "1a", 0.2037, 0.7466, 0.9695], ["P", "1a", 0.2035, 0.9575, 0.4607], ["P", "1a", 0.4833, 0.5328, 0.7533], ["P", "1a", 0.5136, 0.4696, 0.2612], ["P", "1a", 0.7808, 0.0346, 0.5413], ["P", "1a", 0.7926, 0.2447, 0.0398], ["O", "1a", 0.0186, 0.5849, 0.7656], ["O", "1a", 0.0257, 0.952, 0.2628], ["O", "1a", 0.1475, 0.7467, 0.4121], ["O", "1a", 0.1748, 0.913, 0.9747], ["O", "1a", 0.177, 0.6578, 0.118], ["O", "1a", 0.181, 0.9787, 0.6231], ["O", "1a", 0.3121, 0.2782, 0.1004], ["O", "1a", 0.3188, 0.5787, 0.5932], ["O", "1a", 0.3368, 0.3776, 0.797], ["O", "1a", 0.4262, 0.1227, 0.4917], ["O", "1a", 0.4274, 0.808, 0.9963], ["O", "1a", 0.4403, 0.5443, 0.3624], ["O", "1a", 0.5408, 0.8902, 0.4878], ["O", "1a", 0.5865, 0.2019, 0.0253], ["O", "1a", 0.6088, 0.4895, 0.6906], ["O", "1a", 0.644, 0.625, 0.1973], ["O", "1a", 0.6818, 0.729, 0.9251], ["O", "1a", 0.6995, 0.4444, 0.4219], ["O", "1a", 0.8043, 0.9996, 0.3759], ["O", "1a", 0.8112, 0.2997, 0.8729], ["O", "1a", 0.8128, 0.0666, 0.0386], ["O", "1a", 0.8299, 0.2428, 0.5659], ["O", "1a", 0.9428, 0.0322, 0.7329], ["O", "1a", 0.9993, 0.4, 0.2441]], "relaxed_in": "r²SCAN+U (U = 3 eV on Cu, 2.4 eV on Ni and 1.7 eV on Mn)", "starting_structure": "a calculated one from the Materials Project"}, "ground_state": {"method": "r²SCAN+U", "program": "our DFT code", "energy_above_hull_meV_per_atom": 64, "magnetic_order": "antiferromagnetic", "kind_of_order_is_decided_in_this_method": false}, "notes_on_the_results": {"notes": ["The remaining notes are on the crystal's structure and ground state.", "The crystal's relaxation began in space group R3 with 36 atoms in the primitive cell, and didn't keep that symmetry.", "The magnetic order is undecided, since the lowest states are too close to rank with confidence.", "The electrons with a U may settle in several states, and this is the lowest that a search found in this cell."]}, "run_times": {"this_property": ["Our DFT code, r²SCAN+U single point with density of states (72 atoms, 48 k-points, 256-point k-mesh for the density of states, spin-polarised): 47 min on 16 vCPUs (AMD EPYC)."]}}